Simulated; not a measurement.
{"formula": "Ho3Os4Si13", "space_group": "Pm-3n", "property": "orbital make-up of the electronic states", "method": {"name": "r²SCAN, with Löwdin's projections of the states", "program": "our DFT code", "known_error": "In our tests on 61 crystals, our DFT code and VASP agreed within 0.05 eV on a centre and 1 point on a share nine times in ten, but another choice of orbitals often changes a share by 10 to 60% of itself, and typically moves a centre by 0.1 eV, or by 0.3 for an early metal's d and 0.7 for a metal's p."}, "notes": ["Our DFT code projects the states on free atoms' orbitals, made orthogonal by Löwdin's method, and our own script averages over energy, so counts and shares are approximate.", "A shell's centre is the mean energy of the middle 80% of its filled states, over all its element's atoms, and its marks are the means around their 10% and 90% points. Its count includes its share of the bonds, so a formally empty shell has one too.", "Energies are from the Fermi level, and states are counted down to −12 eV, or −17 for Ho 5d and Si 3p. A shell may have gaps between its marks, so its centre is a mean and needn't be a level. Weight in a distant band can pull a mark far out, and the centre too.", "Densities of states are of both spins, and are converged to about 5%, except beside narrow peaks and in dips. Those at the Fermi level are averaged over about 0.1 eV, so beside a steep edge they take in its tail.", "The rest of the states lies in shells that aren't named, such as most elements' outer s, or in no orbital, as between the atoms. Most metals' empty p shells aren't projected on, so their neighbours' counts and shares take in part of that weight.", "The d shell of Ho is wide enough to take in part of the neighbours' states, so its weight in the filled states and at the Fermi level can be too high.", "These states are calculated without spin–orbit coupling, which would split Os 5d.", "The remaining notes are on the crystal's structure and ground state.", "Ho is calculated as trivalent, with its 4f electrons held in the core, so their moment and levels are left out. Its PAW file is pslibrary's, regenerated with an added f projector that was set by agreement with VASP.", "The ground state's values with spin–orbit coupling are our DFT code's without it, plus the changes that VASP finds in r²SCAN, since our DFT code can't add it with our PAW files that hold 4f electrons in the core."], "values": {"filled_shells": {"Ho 5d": {"electrons_per_atom": 2.1, "centre_eV": -3.2, "lower_mark_eV": -8.2, "upper_mark_eV": -0.7}, "Os 5d": {"electrons_per_atom": 7.3, "centre_eV": -3.21, "lower_mark_eV": -6.1, "upper_mark_eV": -1.2}, "Si 3p": {"electrons_per_atom": 2.7, "centre_eV": -4.0, "lower_mark_eV": -9.2, "upper_mark_eV": -0.9}}, "states_at_the_fermi_level_per_eV_per_atom": 0.27, "mean_states_per_eV_per_atom_in_ranges_from_the_fermi_level": {"−1.5 to 0 eV": 0.5, "−0.3 to 0 eV": 0.25, "0 to 0.3 eV": 0.29, "0 to 1.5 eV": 0.25}, "shares_at_the_fermi_level_percent": {"Si 3p": 49, "Os 5d": 23, "Ho 5d": 16, "the rest": 12}, "states_at_the_fermi_level_per_eV_per_atom_of_its_element": {"Ho 5d": 0.29, "Os 5d": 0.31, "Si 3p": 0.21}}, "structure": {"cell": {"a": 8.76}, "sites": [["Ho", "6c", 0.25, 0, 0.5], ["Os", "8e", 0.25, 0.25, 0.25], ["Si", "2a", 0, 0, 0], ["Si", "24k", 0, 0.138, 0.2785]], "relaxed_in": "r²SCAN", "starting_structure": "a calculated one from the Materials Project"}, "ground_state": {"method": "r²SCAN", "program": "our DFT code", "energy_above_hull_meV_per_atom": 125, "magnetic_order_without_4f_moments": "none"}, "notes_on_the_results": {"notes": ["Within 1.5 eV of the Fermi level the density of states, per eV and atom and averaged over about 0.1 eV, is highest (0.98) at −1.45 eV. It stays above half of that from −2.03 to −0.98 eV, which reaches beyond those 1.5 eV. Within 1.5 eV of the Fermi level it is lowest (0.10) at +0.70 eV."]}, "run_times": {"this_property": ["Our DFT code, r²SCAN single point with density of states (40 atoms, 4×4×4 k-mesh, 8×8×8 k-mesh for the density of states): 60 s on 16 vCPUs (AMD EPYC)."]}}